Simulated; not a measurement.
{"reaction": "[NbO(OH)₃(H₂O)₂] + Cl⁻ + H⁺ ⇌ [NbOCl(OH)₂(H₂O)₂] + H₂O", "what": "Exchange of hydroxide, oxide or water for Cl⁻, and a proton, to give Nb(V) with 1 × chloride, at a net charge of 0", "ligand": {"name": "chloride", "as_a_neutral_molecule": "HCl", "SMILES_without_its_movable_protons,_and_with_its_donors_numbered": "[Cl-:1]"}, "about": "An equilibrium in water at 25 °C and infinite dilution, of the sort that decides what wet etches, cleans and polishes dissolve and keep in solution. A complex here has one central atom, and is given in its lowest form found, with whatever number of bound waters that has. Ions and ligands are crossed to fill series, so many of these species would really precipitate, polymerise or react further, or form too slowly to be seen, and none of that is considered.", "series": ["Exchange of hydroxide, oxide or water for Cl⁻, and a proton, to give M(V) with 1 × chloride, at a net charge of 0", "Exchange of hydroxide, oxide or water for L, with a charge of −1, and a proton, to give Nb(V) with 1 × L, at a net charge of 0", "Exchange of hydroxide, oxide or water for Cl⁻, and a proton, to give Nb(V) with n × chloride, at a net charge of 0", "Exchange of hydroxide, oxide or water for Cl⁻, and a proton, to give Nb(V) with 1 × chloride, at a net charge of q"], "method": {"solvent": "There are two models of the water, both inside a continuum. The fuller one gives each solute 12 explicit outer waters, beyond any that are bound to its centre. The other has no outer waters. The continuum has no hydrogen bonds, and hydrates small or highly charged ions too weakly, so without outer waters a reaction that neutralises charge is often too favourable by many powers of ten.", "structures": "The learned potential OrbMol-v2, with a cheap continuum and corrections from DFT, searched the number of bound waters, the donors, the protons' places, the shape and the conformation. The lowest forms were then relaxed in B3LYP-D4 by PySCF, in C-PCM water with SMD's radii, with def2-SVP on H to F, def2-TZVP on heavier atoms (less the main groups' f functions), and diffuse functions on N, chalcogens and halogens. They were ranked by their free energy in ωB97M-V, the main method, less 8 kJ/mol for each bound water, which is our estimate of its gain from outer waters. The lowest was given outer waters, as were any close second and any likely form with one or two more bound waters, which may last only among outer ones. The lowest of those was then taken, by that method and the potential's vibrations, or by DFT's own where those were in doubt. It's used in every method. The model with no outer waters uses the form from which that cluster was begun, which needn't be its own lowest. Except under its clusters, a species is described below as it is with no outer waters.", "outer_waters": "The learned potential searched about 250 arrangements of the outer waters on that form, and B3LYP-D4 relaxed the whole of the likeliest cluster in which the solute keeps its protons and ligands. Its vibrations are from one-sided differences of DFT's forces, less the potential's estimate of their anharmonic error. A solute X has the chemical potential of X(H₂O)₁₂, less that of (H₂O)₁₂ at a twelfth of the liquid's concentration. One minimum so stands for the liquid's many arrangements. Bound waters may come off as it relaxes, which leaves more than 12 outer ones, and those further ones are subtracted at water's own chemical potential. The solute's conformation isn't searched again among the waters, so it may keep an inner hydrogen bond that they would really open. A free ligand, or an ion with only water's ligands, usually has the mean of two or three independent searches. Any CCSD(T) value with outer waters is ωB97M-V's, plus what CCSD(T) changes in the reaction without them, in which each proton is for this counted as H₃O⁺ less H₂O. There is none if a species has another form among the waters.", "free_energies": "All methods share the terms for nuclear motion: a rigid rotor with B3LYP-D4's unscaled harmonic vibrations, from differences of its forces, with Grimme's free-rotor entropy for modes under about 100 cm⁻¹. Small imaginary wavenumbers, which waters' nearly free turns often give, count as real. The terms include the spin's multiplicity and the symmetry number, which for a complex and its clusters is that of its donors on the nearest ideal polyhedron, halved if it's chiral and its ligand isn't. A linear complex has the whole molecule's, if that is larger. Other forms, conformers and orbital degeneracy aren't counted. Solutes are at 1 mol/L, and water is the pure liquid.", "stand_ins": "So it searched again, with a closed-shell element standing in for the centre, for the outer waters of [NbO(OH)₃(H₂O)₂], and for the outer waters of [NbOCl(OH)₂(H₂O)₂]. DFT relaxed both results with the real element, and the second was taken if it was clearly lower or a new form.", "energies": "Final energies are single points by PySCF, in the def2-TZVPD basis with density fitting, in SMD's continuum of water at 25 °C, with SMD18's radii for Br and I and at least 2 Å for each metal. Elements past Kr have def2's scalar-relativistic core potentials, and there is no other relativity, no spin–orbit coupling and no counterpoise correction. The second continuum is C-PCM, with 1.2 times the van der Waals radii (1.32 Å for H, and at least 2.4 Å for metals) and no surface tensions. The values in a vacuum are on the same structures. There most ions with two or more negative charges don't bind their last electrons, which only the basis holds in. CCSD(T) is a composite estimate of its basis limit in a vacuum, with ωB97M-V's solvation energy added: Hartree–Fock in quadruple zeta, MP2's correlation extrapolated from triple and quadruple zeta (both by PySCF), and Psi4's DLPNO-CCSD(T) less its local MP2 in triple zeta, with its normal cut-offs, but for a tight one on pairs and looser ones on triples. The bases are jun-cc-pV(n+d)Z for H, B to F and Al to Cl, cc-pwCVnZ for the d block, and aug-cc-pwCVnZ less its highest diffuse shell for the heavier p block, with core potentials from Cu on. The d block's outer cores and the heavier p block's d shells are correlated, and other cores are frozen. On 14 small reactions of ours, the local approximation was 0.014 eV (0.6% of their mean size) from canonical CCSD(T) on average, and at most 0.04 eV (3%), and bound every complex a little too weakly. The local approximation can err more for a metal's oxo ions than for other species. On seven such reactions it was within 0.04 eV of canonical CCSD(T) for four, and off by 1.0, 2.2 and 2.3 powers of ten for the rest, the last being for HMnO₄'s pKa with no outer waters, which it puts at −2.0 against the canonical −4.3 (about 50% off).", "water": "With outer waters, a water molecule's chemical potential is the step from (H₂O)₁₂ to (H₂O)₁₃, by the means of about 16 searches of each. Without them, it's that of one molecule in the continuum, at 55.34 mol/L.", "protons": "With outer waters, the proton's chemical potential is calculated, as the step from (H₂O)₁₂ to H⁺(H₂O)₁₂. Without them it isn't calculated: its hydration free energy is −1112.5 kJ/mol, which Tissandier and colleagues derived from measurements (as given by Kelly, Cramer and Truhlar, J. Phys. Chem. B 111, 408).", "properties": "Charges, spins and Wiberg's bond orders are of ωB97M-V's orbitals in SMD, in intrinsic atomic orbitals that are built on the free atoms' Hartree–Fock orbitals. The frontier levels are that calculation's too, where the lowest empty one is often a diffuse state, and the dipole is about the centre of mass.", "tests": "Of 464 species that were searched again with twice the starts, 13 came out over 14 kJ/mol lower with outer waters, which is 2.5 powers of ten in a constant, and 13 as much higher. The largest fall was 25 kJ/mol. Of 925 searches of outer waters on ions that had several, 1 ended over 25 kJ/mol above their middle one, or the lower of two. Such a stray is left out, but wouldn't be noticed in a complex with a ligand, which nearly always has only one. In 189 reactions with no outer waters, ωB97M-V/def2-QZVPPD was 2.9 kJ/mol from the main method on average (4.2% of their free energies' mean size). In 189 reactions with no outer waters, ωB97M-V by Psi4 was 0.9 kJ/mol from the main method on average (1.3% of their free energies' mean size).", "runs": "The runs below include those on rival forms, whose warnings needn't apply to the forms that are used."}, "results": [{"model": "with 12 outer waters", "equation": "[NbO(OH)₃(H₂O)₂] + Cl⁻ + H⁺ ⇌ [NbOCl(OH)₂(H₂O)₂] + H₂O", "known_error": "We found too few measured constants of this sort to check it. As a rough guide, this is the check of our binding constants. Against 553 binding constants that were measured, or follow from measured constants, ωB97M-V's values with 12 outer waters were 2.5 powers of ten off on average (50% of their mean size), with a mean error of +1.8.", "scatter": "Independent searches of one solute's outer waters scatter by about 6 kJ/mol, which here is a standard deviation of about 1.4 in the value.", "log₁₀ K of exchange": {"ωB97M-V": -0.7, "PBE0-D3(BJ)": -0.8, "r²SCAN-D4": -2.8, "CCSD(T)": 1.3}, "agreement": "The 4 methods differ in sign, and span 4.1. They share the structures and the model of the water, whose errors aren't in that spread."}, {"model": "with no outer waters", "equation": "[NbO(OH)₃(H₂O)₂] + Cl⁻ + H⁺ ⇌ [NbOCl(OH)₂(H₂O)₂] + H₂O", "known_error": "We found too few measured constants of this sort to check it. As a rough guide, this is the check of our binding constants. Against 553 binding constants that were measured, or follow from measured constants, ωB97M-V's values with no outer waters were 9.3 powers of ten off on average (185% of their mean size), with a mean error of +9.3.", "log₁₀ K of exchange": {"ωB97M-V": 6.7, "PBE0-D3(BJ)": 10.0, "r²SCAN-D4": 8.6, "LC-ωPBE-D3(BJ)": 10.1, "CCSD(T)": 10.4}, "agreement": "The 5 methods agree in sign, and span 3.7, or 55% of ωB97M-V's value. They share the structures and the model of the water, whose errors aren't in that spread.", "in_another_continuum": {"ωB97M-V in C-PCM": 3.7}}], "free_energy's_parts_kJ_per_mol": {"ωB97M-V energy in a vacuum": -1470.6, "ωB97M-V SMD solvation": 278.1, "the protons' cited hydration": 1112.5, "B3LYP-D4 nuclear motion, with spin and symmetry": 41.6, "total with no outer waters": -38.3, "ωB97M-V change to the model with outer waters": 42.3, "total with 12 outer waters": 4.0}, "species": [{"species": "[NbO(OH)₃(H₂O)₂]", "spin": "singlet", "coordination_number": 6, "shape": "distorted octahedral", "opposite_each_other": ["H₂O and O", "H₂O and OH"], "bonds_to_the_centre": [{"donor": "O", "B3LYP-D4_lengths_Å": [1.738], "ωB97M-V_bond_orders": [1.81]}, {"donor": "OH", "B3LYP-D4_lengths_Å": [1.953, 1.971, 1.981], "ωB97M-V_bond_orders": [0.82, 0.78, 0.74]}, {"donor": "H₂O", "B3LYP-D4_lengths_Å": [2.306, 2.452], "ωB97M-V_bond_orders": [0.26, 0.17]}], "ωB97M-V_charges_e": {"Nb": 1.81, "OH, on average": -0.46, "O": -0.71, "H₂O, on average": 0.14}, "most_positive_proton": {"on": "O", "ωB97M-V_charge_e": 0.436, "B3LYP-D4_bond_length_Å": 0.971}, "ωB97M-V_levels_eV": {"highest filled": -10.739, "lowest empty": 0.61}, "ωB97M-V_dipole_D": 14.26, "ωB97M-V_SMD_solvation_energy_kJ_per_mol": -180.0, "CCSD_T1_diagnostic": 0.0206, "B3LYP-D4_zero_point_energy_kJ_per_mol": 235.9, "symmetry_number": 1, "searched": {"relaxations by the learned potential": 264, "constitutions ranked by DFT": 18, "forms that DFT began to relax": 6}, "other_forms": [{"form": "[NbO(OH)₃(H₂O)]", "spin": "singlet", "shape": "trigonal bipyramidal", "donors": {"O": 1, "OH": 3, "H₂O": 1}, "free_energy_above_it_with_no_outer_waters_kJ_per_mol": {"ωB97M-V": -0.7, "PBE0-D3(BJ)": -6.0, "r²SCAN-D4": 1.4, "LC-ωPBE-D3(BJ)": -3.2}}, {"form": "[NbO(OH)₃]", "spin": "singlet", "shape": "tetrahedral", "donors": {"OH": 3, "O": 1}, "free_energy_above_it_with_no_outer_waters_kJ_per_mol": {"ωB97M-V": -1.9, "PBE0-D3(BJ)": -12.2, "r²SCAN-D4": 1.2, "LC-ωPBE-D3(BJ)": -9.0}}], "forms_compared_with_outer_waters": {"about": "Each is from its own search, and as DFT left it. Their free energies are by ωB97M-V and the learned potential's vibrations, and are unsure by about 10 kJ/mol. ", "forms": [{"form": "[NbO(OH)₃(H₂O)₂]", "spin": "singlet", "shape": "octahedral", "donors": {"OH": 3, "O": 1, "H₂O": 2}, "free_energy_kJ_per_mol": 0}, {"form": "[NbO(OH)₃(H₂O)]", "spin": "singlet", "shape": "trigonal bipyramidal", "donors": {"OH": 3, "O": 1, "H₂O": 1}, "free_energy_kJ_per_mol": 29}]}, "its_clusters_with_outer_waters": [{"hydrogen_bonds_given_to_the_outer_waters": 7, "hydrogen_bonds_taken_from_them": 5, "ωB97M-V_charge_on_them_e": 0.13, "B3LYP-D4_bonds_to_the_centre_Å": {"O": [1.759], "OH": [1.932, 1.984, 1.989], "H₂O": [2.206, 2.498]}, "ωB97M-V_chemical_potential_less_that_with_no_outer_waters_kJ_per_mol": -8.4}, {"hydrogen_bonds_given_to_the_outer_waters": 7, "hydrogen_bonds_taken_from_them": 6, "ωB97M-V_charge_on_them_e": 0.07, "B3LYP-D4_bonds_to_the_centre_Å": {"O": [1.76], "OH": [1.939, 1.961, 2.013], "H₂O": [2.227, 2.421]}, "ωB97M-V_chemical_potential_less_that_with_no_outer_waters_kJ_per_mol": 0.2}]}, {"species": "Cl⁻", "spin": "singlet", "ωB97M-V_most_negative_donor's_charge_e": -1.0, "ωB97M-V_levels_eV": {"highest filled": -8.9, "lowest empty": 2.17}, "ωB97M-V_dipole_D": 0.0, "ωB97M-V_SMD_solvation_energy_kJ_per_mol": -269.7, "CCSD_T1_diagnostic": 0.0066, "B3LYP-D4_zero_point_energy_kJ_per_mol": 0.0, "symmetry_number": 1, "its_clusters_with_outer_waters": [{"hydrogen_bonds_given_to_the_outer_waters": 0, "hydrogen_bonds_taken_from_them": 4, "ωB97M-V_charge_on_them_e": -0.25, "ωB97M-V_chemical_potential_less_that_with_no_outer_waters_kJ_per_mol": -32.2}, {"hydrogen_bonds_given_to_the_outer_waters": 0, "hydrogen_bonds_taken_from_them": 4, "ωB97M-V_charge_on_them_e": -0.27, "ωB97M-V_chemical_potential_less_that_with_no_outer_waters_kJ_per_mol": -30.5}, {"hydrogen_bonds_given_to_the_outer_waters": 0, "hydrogen_bonds_taken_from_them": 4, "ωB97M-V_charge_on_them_e": -0.26, "ωB97M-V_chemical_potential_less_that_with_no_outer_waters_kJ_per_mol": -31.9}]}, {"species": "[NbOCl(OH)₂(H₂O)₂]", "spin": "singlet", "coordination_number": 6, "shape": "distorted octahedral", "opposite_each_other": ["H₂O and O", "H₂O and OH"], "bonds_to_the_centre": [{"donor": "Cl", "B3LYP-D4_lengths_Å": [2.481], "ωB97M-V_bond_orders": [0.59]}, {"donor": "O", "B3LYP-D4_lengths_Å": [1.726], "ωB97M-V_bond_orders": [1.88]}, {"donor": "OH", "B3LYP-D4_lengths_Å": [1.928, 1.944], "ωB97M-V_bond_orders": [0.9, 0.83]}, {"donor": "H₂O", "B3LYP-D4_lengths_Å": [2.284, 2.429], "ωB97M-V_bond_orders": [0.28, 0.18]}], "ωB97M-V_charges_e": {"Nb": 1.73, "Cl": -0.56, "OH, on average": -0.4, "H₂O, on average": 0.14, "O": -0.65}, "most_positive_proton": {"on": "O", "ωB97M-V_charge_e": 0.442, "B3LYP-D4_bond_length_Å": 0.972}, "ωB97M-V_levels_eV": {"highest filled": -10.555, "lowest empty": 0.535}, "ωB97M-V_dipole_D": 12.55, "ωB97M-V_SMD_solvation_energy_kJ_per_mol": -140.8, "CCSD_T1_diagnostic": 0.0204, "B3LYP-D4_zero_point_energy_kJ_per_mol": 204.8, "symmetry_number": 0.5, "searched": {"relaxations by the learned potential": 264, "constitutions ranked by DFT": 17, "forms that DFT began to relax": 7}, "other_forms": [{"form": "[NbOCl(OH)₂(H₂O)]", "spin": "singlet", "shape": "trigonal bipyramidal", "donors": {"Cl": 1, "H₂O": 1, "OH": 2, "O": 1}, "free_energy_above_it_with_no_outer_waters_kJ_per_mol": {"ωB97M-V": 20.6, "PBE0-D3(BJ)": 13.2, "r²SCAN-D4": 19.3, "LC-ωPBE-D3(BJ)": 17.5}}], "B3LYP-D4_harmonic_wavenumbers_cm⁻¹": "71i 80 105 112 128 159 167 176 205 227 237 245 274 294 318 323 374 385 516 568 589 607 643 668 942 1561 1575 3734 3753 3772 3790 3812 3831", "B3LYP-D4_atoms_Å": "Nb 0.000 0.000 0.000; Cl 1.413 -1.980 -0.491; O -0.180 1.813 0.678; O 1.267 -0.180 1.891; O -0.601 0.203 -1.821; O 2.024 1.084 -0.793; O -1.375 -0.797 0.672; H -0.931 2.019 1.257; H 1.540 0.660 2.299; H 2.048 -0.759 1.896; H -0.038 0.664 -2.464; H 2.846 0.577 -0.889; H 2.274 1.908 -0.343", "its_clusters_with_outer_waters": [{"hydrogen_bonds_given_to_the_outer_waters": 6, "hydrogen_bonds_taken_from_them": 5, "ωB97M-V_charge_on_them_e": 0.21, "B3LYP-D4_bonds_to_the_centre_Å": {"Cl": [2.571], "O": [1.741], "OH": [1.897, 1.938], "H₂O": [2.243, 2.395]}, "ωB97M-V_chemical_potential_less_that_with_no_outer_waters_kJ_per_mol": 4.7}], "the_first_cluster's_B3LYP-D4_atoms_Å": "Nb 0.000 0.000 0.000; Cl 0.607 -2.123 -1.318; O 0.234 1.566 1.119; O 1.101 -1.128 1.595; O -0.495 0.861 -1.616; O 2.262 0.480 -0.626; O -1.523 -0.604 0.589; H -0.271 1.675 1.971; H 0.910 -0.829 2.531; H 2.091 -1.188 1.498; H 0.101 1.328 -2.271; H 2.923 -0.080 -0.158; H 2.479 1.408 -0.378; O -1.086 -2.725 4.338; H -1.161 -3.313 5.104; H -0.641 -3.246 3.619; O -3.063 -1.389 2.793; H -2.438 -1.868 3.375; H -2.524 -1.130 2.015; O 3.339 -3.652 -0.287; H 2.516 -3.319 -0.693; H 3.029 -4.288 0.406; O 3.674 -1.286 0.930; H 3.707 -2.196 0.525; H 4.449 -1.194 1.503; O 2.268 3.087 0.304; H 2.853 3.412 1.005; H 1.488 2.671 0.757; O 1.018 2.182 -3.374; H 1.268 3.025 -2.914; H 1.856 1.721 -3.529; O 0.189 -3.750 2.184; H 0.540 -2.873 1.913; H -0.482 -3.960 1.490; O 0.429 -0.512 4.106; H -0.102 -1.317 4.344; H 1.149 -0.460 4.754; O 2.362 -5.337 1.659; H 2.919 -5.363 2.451; H 1.568 -4.805 1.919; O -1.569 -4.062 0.089; H -1.560 -4.931 -0.340; H -1.019 -3.495 -0.488; O 1.560 4.445 -1.958; H 1.862 4.049 -1.103; H 2.309 4.975 -2.271; O -1.053 1.691 3.473; H -0.802 2.458 4.010; H -0.549 0.930 3.850"}], "run_times": ["a search by a learned potential (OrbMol-v2, with a cheap continuum), with single points by B3LYP-D4 in C-PCM water in PySCF, 3 runs (3 to 17 atoms): 18 to 141 s each on 8 vCPUs (AMD EPYC).", "relaxation of the likeliest forms by B3LYP-D4 in C-PCM water, in PySCF, 3 runs (13 to 14 atoms): 97 to 231 s each on 8 vCPUs (AMD EPYC).", "a search by a learned potential (OrbMol-v2, with a cheap continuum), with single points and forces by B3LYP-D4 in C-PCM water in PySCF, 2 runs (16 to 17 atoms): 160 to 179 s each on 8 vCPUs (AMD EPYC, Intel Xeon).", "relaxation of the likeliest forms by B3LYP-D4 in C-PCM water, in PySCF (3 atoms): 17 s on 4 vCPUs (AMD EPYC).", "vibrations by B3LYP-D4 in C-PCM water, in PySCF, 4 runs (3 to 11 atoms): 5 to 225 s each on 4 vCPUs (AMD EPYC).", "def2-TZVPD single points in PySCF, in four functionals in SMD water, and in ωB97M-V also in C-PCM and a vacuum, 11 runs (1 to 14 atoms): 9 to 434 s each on 4 vCPUs (AMD EPYC).", "vibrations by B3LYP-D4 in C-PCM water, in PySCF, 2 runs (13 to 14 atoms): 156 to 190 s each on 16 vCPUs (AMD EPYC).", "a search for forms with more bound waters by a learned potential (OrbMol-v2, with a cheap continuum), with single points by B3LYP-D4 in C-PCM water in PySCF, 2 runs (16 to 17 atoms): 46 to 50 s each on 8 vCPUs (AMD EPYC).", "a search of outer waters by a learned potential (OrbMol-v2, with a cheap continuum), 8 runs (37 to 50 atoms): 322 to 1,269 s each on 32 vCPUs (AMD EPYC, Intel Xeon).", "relaxation with outer waters by B3LYP-D4 in C-PCM water, in PySCF, 13 runs (37 to 50 atoms): 310 to 1,544 s each on 16 vCPUs (AMD EPYC, Intel Xeon).", "a search of outer waters by a learned potential (OrbMol-v2, with a cheap continuum), with a closed-shell stand-in for the centre, 5 runs (44 to 50 atoms): 892 to 1,288 s each on 32 vCPUs (AMD EPYC, Intel Xeon).", "def2-TZVPD single points in PySCF, in three functionals in SMD water, 5 runs (44 to 50 atoms): 698 to 1,120 s each on 16 vCPUs (AMD EPYC, Intel Xeon).", "vibrations with outer waters by B3LYP-D4 in C-PCM water, in PySCF, 9 runs (37 to 50 atoms): 642 to 1,800 s each on 32 vCPUs (AMD EPYC, Intel Xeon).", "single point by B3LYP-D4 in C-PCM water, in PySCF (1 atoms): 11 s on 4 vCPUs (AMD EPYC).", "def2-TZVPD single points in PySCF, in three functionals in SMD water, 3 runs (37 atoms): 535 to 639 s each on 8 vCPUs (AMD EPYC, Intel Xeon)."]}